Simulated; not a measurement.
{"step": "N2O* → NO* + N*", "face": "Co(0001)", "about": "Part of a network of reactions for the thermal atomic layer deposition of Co on itself. The slab was cut from the crystal at rev-vdW-DF2's lattice (a = 2.478, c = 4.003 Å), and is 6.0 Å thick, with its lowest 50% of atoms held. It's a magnet in rev-vdW-DF2, with up to 1.7 μB on an atom, and the learned potentials that proposed its structures take no spin. In rev-vdW-DF2's tests of this slab with Cl, CO and an adatom, a finer k-mesh than the energies' moved an energy of adsorption by up to 0.02 eV (1.2%), a wider cell (where the site was the same) by 0.01 eV (0.7%), and more held layers by 0.02 eV (0.9%), where the percentages are of those energies' mean size. r²SCAN+rVV10 makes the clean slab a stronger magnet than rev-vdW-DF2 does (1.80 μB an atom against 1.67), and can stand apart on it: counted from CH₄ and H₂, it puts a C atom 0.67 eV higher, against at most 0.13 on the pure metals without spin.", "method": "Plane-wave PAW DFT in our DFT code. rev-vdW-DF2 made the structures and vibrations, from starts that learned potentials proposed, and r²SCAN+rVV10, optB88-vdW and RPBE are single points on those structures. optB88-vdW is close kin to rev-vdW-DF2, so their agreement shows little, and RPBE has no dispersion, so it binds large fragments too weakly. A star marks what is adsorbed. Each fragment is alone in its cell on a clean face, where a film that grows is crowded and rough. Energies are electronic, with no zero-point energy unless they say so. The slab is Co64, with its lowest 32 atoms held, in a cell of 0.85 nm² by 20 Å, with a dipole correction. Its k-mesh is 2×2 shifted for structures and 3×3 shifted for energies, which are extrapolated from a Gaussian smearing of 0.2 eV. Each energy had a search for lower electronic states. rev-vdW-DF2's also tested for a magnet, and the other methods have spin only where it found one. Wavenumbers are with the slab held still, so by the reduced mass the stretch of a bond to one of its atoms is too low, by up to about half where that atom is much the lighter. Reactants and products are each at their lowest found, and apart, from runs that aren't among those timed here. For a metal complex that any cycle doses, a whole silane, H2, O2, O3 and N2O, that is only among the forms in which it lands from the gas. Free molecules and solids were relaxed in rev-vdW-DF2 too, in cells and meshes of their own, and each method has one cutoff for them and the slab. Atoms count as bonded within 1.22 times the sum of their covalent radii plus 0.1 Å, and hollows of different stacking aren't told apart.", "search": "The learned potential PET-MAD began 18 scans and 40 guesses with the bonds half made, and refined the lowest, which it also tried at 24 other places. Another learned potential climbed from 32 copies of the lowest tops. DFT tried 3 of the lowest paths, and a lower one may exist. Moves between sites and conformers are taken to be faster than the step. One calculator jumped between all these structures, which is the likely cause of any warning on its trajectory's energy.", "known_errors": ["Against 15 barriers of small molecules on Ru, Rh, Ir and NiAl, derived from measurements (three are those of functionals that match molecular beams, one of them RPBE), the mean absolute error was 0.41 eV (46% of the mean size) in rev-vdW-DF2, 0.50 (55%) in r²SCAN+rVV10, 0.35 (39%) in optB88-vdW and 0.16 (18%) in RPBE. On average rev-vdW-DF2 put the 7 from the gas 0.56 eV (77%) too low, the 5 splittings on the surface 0.29 eV (31%) too low and the 3 recombinations 0.28 eV (22%) too high. In rev-vdW-DF2, 29 differences between them of over 0.2 eV (0.87 on average) were 58% off, and 86% had the right sign. So rev-vdW-DF2 missed our pass mark (0.2 eV and 25%, with differences under 50% off and 85% right in sign). RPBE met it. Trends between faces are barely tested. No measured case had a halogen, a precursor or a large ligand, or was on Mo or a silicide.", "A random 162 steps were searched again on PET-MAD alone, about three times as hard and from another seed. In rev-vdW-DF2 its top was over 0.1 eV lower (about 14% of a typical barrier) in 24, and that much higher in 11. Only 10 of the lower ones were converged saddles that lead to the products, and those were at most 0.5 eV lower.", "As a test of the program alone, VASP made r²SCAN+rVV10 single points on the same structures for 1099 steps of smaller fragments without spin. Its barriers differed from our DFT code's by a mean 0.004 eV (0.6% of their mean size), and by at most 0.03."], "outcome": "The top is a saddle that was converged on DFT's forces, with a negative curvature along its mode. DFT relaxations from its two sides gave the structures before and after it. Those could stop at 0.05 eV/Å, so either may be a shelf and no true minimum.", "top_above_the_reactants_eV": {"rev-vdW-DF2": 0.32, "r²SCAN+rVV10": 0.68, "optB88-vdW": 0.32, "RPBE": 0.38, "range": "0.36 eV, 85% of their mean size (0.36 eV without RPBE)"}, "top_above_the_free_molecule_eV": {"rev-vdW-DF2": -0.5, "r²SCAN+rVV10": -0.25, "optB88-vdW": -0.5, "RPBE": 0.66, "range": "1.16 eV, 243% of their mean size (0.25 eV without RPBE)", "signs": "differ, but only by RPBE's"}, "reaction_energy_eV": {"rev-vdW-DF2": -1.77, "r²SCAN+rVV10": -1.06, "optB88-vdW": -1.74, "RPBE": -1.63, "range": "0.71 eV, 46% of their mean size (0.71 eV without RPBE)", "signs": "agree"}, "rates": {"about": "By transition-state theory, at kT/h over the highest in free energy of the top and the two sides, with no tunnelling, diffusion or count of equivalent paths. Where two fragments meet, a constant is per site, and is to be multiplied by both coverages. The adsorbate's atoms vibrate harmonically on a rigid slab, with imaginary modes and those under 50 cm⁻¹ raised to that, which understates the entropy of what is loosely bound.", "°C": [200, 300, 400], "forward": {"rev-vdW-DF2_zero_point_change_to_the_top_eV": -0.02, "rev-vdW-DF2_prefactor_over_the_top_at_300_°C_per_s": "3.9e+12", "log10_rate_constant_per_s": {"rev-vdW-DF2": [9.4, 10.0, 10.4], "r²SCAN+rVV10": [5.6, 6.8, 7.7], "optB88-vdW": [9.4, 10.0, 10.4], "RPBE": [8.7, 9.4, 9.9], "range": [3.8, 3.2, 2.7], "range_without_RPBE": [3.8, 3.2, 2.7]}}, "backward": {"rev-vdW-DF2_zero_point_change_to_the_top_eV": -0.04, "rev-vdW-DF2_prefactor_over_the_top_at_300_°C_per_s": "5.7e+12", "log10_rate_constant_per_s": {"rev-vdW-DF2": [-9.1, -5.3, -2.6], "r²SCAN+rVV10": [-5.4, -2.2, 0.1], "optB88-vdW": [-8.9, -5.1, -2.4], "RPBE": [-8.3, -4.6, -2.0], "range": [3.7, 3.1, 2.7], "range_without_RPBE": [3.7, 3.1, 2.7]}}, "from_the_gas": {"about": "Of an ideal gas that is trapped at every collision, and then either leaves or takes this step, on 15 sites a nm².", "collisions_per_site_and_s_at_10_Pa": [12000.0, 11000.0, 10000.0], "log10_chance_per_collision": {"rev-vdW-DF2": [0.0, -0.1, -0.2], "r²SCAN+rVV10": [-0.9, -1.3, -1.6], "optB88-vdW": [0.0, -0.1, -0.2], "RPBE": [-10.6, -9.4, -8.5], "range": [10.6, 9.3, 8.3], "range_without_RPBE": [0.9, 1.2, 1.4]}}}, "in_rev-vdW-DF2": {"apart": {"N2O*": "N to 3 Co; N to 1 Co; O to 1 Co", "N*": "N to 3 Co", "NO*": "N to 3 Co"}, "along_the_path": {"before": {"eV_against_the_top_on_the_structures_mesh": -0.34, "parting_N1–N2_Å": 1.32, "bonded": "N to 3 Co; N to 1 Co; O to 1 Co"}, "top": {"eV_against_the_top_on_the_structures_mesh": 0.0, "parting_N1–N2_Å": 1.75, "bonded": "N to 3 Co; N to 1 Co; O to 1 Co"}, "after": {"eV_against_the_top_on_the_structures_mesh": -1.88, "parting_N1–N2_Å": 2.77, "bonded": "N to 3 Co (×2)"}}, "at_the_top": {"bonds_to_the_slab_Å": {"N1–Co(s)": [1.78, 1.81, 1.89], "N2–Co(s)": [1.92], "O3–Co(s)": [1.98]}, "own_bonds_Å": {"N1–N2": 1.75, "N2–O3": 1.26}, "bader_charge_e": -1.18, "bader_charges_e": {"N1": -0.74, "N2": 0.1, "O3": -0.54}, "work_function_eV": {"clean": 5.21, "with_it": 5.5}, "d_band_centre_of_the_bonded_atoms_when_clean_eV": -1.39, "moment_of_the_cell_μB": {"clean": 106.89, "with_it": 104.33}, "largest_move_of_a_slab_atom_Å": 0.13, "wavenumbers_cm-1": "318i 152 222 307 374 413 484 581 1158", "structure_Å": "N1 0.00 0.00 1.12; N2 -1.51 -0.37 1.92; O3 -2.23 0.66 1.96; Co(s) -1.31 -0.87 0.07; Co(s) 1.22 -0.87 0.09; Co(s) 0.01 1.39 0.00; Co(s) -2.54 1.31 0.12"}}, "notes": ["In RPBE the reactant lies above the free molecule at this structure, so that method's rates here mean little."], "run_times": ["a search for a fragment's poses with the learned potential PET-MAD (67 atoms): 469 s on 16 vCPUs (Intel Xeon).", "a search for a step's saddles with the learned potential PET-MAD (67 atoms): 535 s on 16 vCPUs (AMD EPYC).", "rev-vdW-DF2 search for a saddle and its ends in our DFT code, with the learned potential PET-MAD choosing the steps, 2 runs (67 atoms): 587 to 1,090 s each on 16 vCPUs (AMD EPYC, Intel Xeon).", "rev-vdW-DF2 relaxation of a slab in our DFT code (64 atoms): 82 s on 16 vCPUs (Intel Xeon).", "rev-vdW-DF2 single point on a slab in our DFT code, with a search for lower electronic states, 3 runs (64 to 67 atoms): 163 to 532 s each on 16 vCPUs (AMD EPYC, Intel Xeon).", "r²SCAN+rVV10 single point on a slab in our DFT code, with a search for lower electronic states, 2 runs (64 to 67 atoms): 273 to 475 s each on 16 vCPUs (AMD EPYC).", "optB88-vdW single point on a slab in our DFT code, with a search for lower electronic states, 2 runs (64 to 67 atoms): 120 to 159 s each on 16 vCPUs (AMD EPYC).", "RPBE single point on a slab in our DFT code, with a search for lower electronic states, 2 runs (64 to 67 atoms): 286 to 301 s each on 16 vCPUs (Intel Xeon).", "searches for saddles and their ends with a learned potential, and not DFT (67 atoms): 17 s on one shared H100.", "rev-vdW-DF2 force constants of an adsorbate by finite differences in our DFT code (67 atoms): 557 s on 16 vCPUs (Intel Xeon)."]}